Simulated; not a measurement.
{"formula": "C8H16CaO9P2", "space_group": "C2/c", "property": "spin–orbit splittings at the band edges", "method": {"name": "r²SCAN with spin–orbit coupling", "program": "dft", "known_error": "In our tests on 11 semiconductors with no atom heavier than tellurium, r²SCAN's split-off energies were typically 5% under the measured ones (in Carrier and Wei, arXiv:cond-mat/0403409), while its gaps are usually too narrow, and its spin splittings have had only one test against measurement (Sakano et al., arXiv:1205.3005)."}, "notes": ["The bands, and so the gap, were made self-consistent with spin–orbit coupling, with no atom moved.", "The crystal has an inversion, which with time reversal keeps every level twofold, so no band's spins are split.", "Coordinates of k are in the reciprocal axes of the conventional cell.", "The remaining notes are on the crystal's structure and ground state.", "The gap in r²SCAN+rVV10 is typically 20 to 30% too narrow, by our tests."], "structure": {"cell": {"a": 22.361, "b": 7.03, "c": 9.056, "beta": 104.18}, "sites": [["Ca", "4e", 0, 0.2193, 0.25], ["H", "8f", 0.0118, 0.2065, 0.6765], ["H", "8f", 0.0716, 0.0248, 0.576], ["H", "8f", 0.0882, 0.1902, 0.0616], ["H", "8f", 0.0875, 0.4494, 0.8701], ["H", "8f", 0.1601, 0.2165, 0.7618], ["H", "8f", 0.182, -0.0002, 0.5611], ["H", "8f", 0.1883, 0.4523, 0.7767], ["H", "8f", 0.2516, 0.073, 0.8942], ["C", "8f", 0.1684, 0.3401, 0.6959], ["C", "8f", 0.2106, 0.2918, 0.5956], ["C", "8f", 0.2116, 0.1102, 0.5339], ["C", "8f", 0.2494, 0.4306, 0.56], ["P", "8f", 0.093, 0.4216, 0.5938], ["O", "4e", 0, 0.8763, 0.25], ["O", "8f", 0.0574, 0.2596, 0.5021], ["O", "8f", 0.0619, 0.4925, 0.2099], ["O", "8f", 0.0767, 0.0972, 0.1293], ["O", "8f", 0.1038, 0.4152, 0.9834]], "relaxed_in": "r²SCAN+rVV10", "starting_structure": "a measured one from the Crystallography Open Database"}, "values": {"r²SCAN_gap_without_the_coupling_eV": 4.39, "r²SCAN_gap_with_the_coupling_eV": 4.39, "valence_top_at": "Γ", "conduction_bottom_at": "zone-boundary point k = (1, 0, 0)", "valence_spin_splitting_meV": 0, "valence_spin_splitting_coefficient_α_eV_Å": 0, "conduction_spin_splitting_meV": 0, "conduction_spin_splitting_coefficient_α_eV_Å": 0}, "ground_state": {"method": "r²SCAN+rVV10", "program": "dft", "energy_above_hull_meV_per_atom": 79, "magnetic_order": "none"}, "notes_on_the_results": {"notes": ["Without the coupling, neither edge is a threefold level that lies clear of the other bands, so no split-off energy is given."]}, "run_times": {"this_property": ["r²SCAN single point, 2 runs (72 atoms): 10 s (16 k-points) and 22 s (72 k-points) on 16 vCPUs (AMD EPYC).", "r²SCAN single point with band energies, 2 runs (72 atoms, 16 k-points): 13 s (bands at 11 k-points) and 27 s (bands at 51 k-points) on 16 vCPUs (AMD EPYC).", "r²SCAN+SOC single point with band energies (72 atoms, 16 k-points, with a search for the band edges over many further k-points): 36 s on 16 vCPUs (AMD EPYC).", "Together these used 29 vCPU-minutes."]}}